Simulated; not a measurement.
{"formula": "Zn2O(SO4)", "space_group": "C2/m", "property": "dielectric response", "method": {"name": "r²SCAN perturbation theory, at 0 K", "program": "dft", "known_error": "In our tests against measurements, in r²SCAN, electronic permittivities of main-group and closed-shell compounds were typically 4% too high (65 crystals)."}, "notes": ["The indices and the reflectance, at normal incidence, hold well below the gap and above the vibrations, and the polarisability is by Clausius and Mossotti's relation. A single permittivity is a mean over directions, and the single index and the reflectance follow from the mean electronic permittivity. The principal indices are listed lowest first, and the birefringence is their spread.", "Tensors have x along a and y in the plane of a and b, and a Born tensor is that of the atom at its site's listed position, with a row for each direction of the field. An element's sites are numbered in the structure's order.", "The listed frequencies are harmonic, at Γ and transverse, with each degenerate set given once, and a negative one is imaginary. Stability away from Γ wasn't calculated.", "The remaining notes are on the crystal's structure and ground state.", "The gap in r²SCAN is typically 20 to 30% too narrow, by our tests."], "caution": "Some of these results are doubtful; see the notes after them.", "structure": {"cell": {"a": 9.685, "b": 6.172, "c": 7.626, "beta": 119.27}, "sites": [["Zn", "4e", 0.25, 0.25, 0], ["Zn", "4i", 0.0718, 0, 0.2184], ["S", "4i", 0.3886, 0, 0.6877], ["O", "4i", 0.1539, 0, 0.0294], ["O", "4i", 0.2811, 0, 0.4711], ["O", "4i", 0.3023, 0, 0.8028], ["O", "8j", -0.006, 0.3058, 0.7433]], "relaxed_in": "r²SCAN", "starting_structure": "a calculated one from the Open Quantum Materials Database"}, "values": {"static_permittivity": null, "electronic_permittivity": 2.9, "ionic_permittivity": null, "refractive_index": 1.7, "principal_refractive_indices": [1.664, 1.713, 1.731], "birefringence": 0.068, "reflectance_below_the_gap": 0.068, "electronic_polarisability_Å3_per_formula_unit": 9.2, "static_permittivity_tensor": null, "electronic_permittivity_tensor": [[2.85, 0, 0.08], [0, 3.0, 0], [0.08, 0, 2.86]], "born_charges_e": [{"site": "Zn1", "mean": 2.2, "tensor": [[2.45, -0.03, 0.14], [-0.01, 2.33, -0.15], [0.09, 0.08, 1.83]]}, {"site": "Zn2", "mean": 2.27, "tensor": [[1.93, 0, 0.28], [0, 2.43, 0], [0.32, 0, 2.44]]}, {"site": "S", "mean": 3.86, "tensor": [[3.51, 0, -0.06], [0, 3.91, 0], [-0.03, 0, 4.15]]}, {"site": "O1", "mean": -1.75, "tensor": [[-1.99, 0, -0.05], [0, -1.77, 0], [0.1, 0, -1.49]]}, {"site": "O2", "mean": -1.6, "tensor": [[-0.95, 0, -0.39], [0, -0.95, 0], [-0.53, 0, -2.91]]}, {"site": "O3", "mean": -1.6, "tensor": [[-2.05, 0, 0.86], [0, -1.22, 0], [0.83, 0, -1.52]]}, {"site": "O4", "mean": -1.69, "tensor": [[-1.45, 0.51, -0.39], [0.55, -2.37, 0.5], [-0.39, 0.41, -1.25]]}], "infrared_active_frequencies_cm-1": [-25, 67, 96, 119, 120, 133, 155, 159, 187, 219, 306, 317, 408, 429, 462, 589, 600, 601, 630, 659, 984, 1039, 1085, 1196], "permittivity_that_each_adds": null, "other_optical_frequencies_cm-1": [87, 108, 119, 126, 150, 156, 214, 242, 310, 377, 429, 450, 559, 593, 614, 615, 637, 991, 1036, 1070, 1183], "highest_polar_longitudinal_frequency_cm-1": 1283}, "ground_state": {"method": "r²SCAN", "program": "dft", "energy_above_hull_meV_per_atom": 14, "magnetic_order": "none"}, "notes_on_the_results": {"notes": ["The static permittivity is too unsure to count as a result. A vibration at Γ is imaginary, at 25i cm⁻¹, so in r²SCAN the crystal would distort, unless zero-point motion or heat holds it. The ions' response holds only at a minimum. Moving the atoms along the vibration at 25i cm⁻¹ would lower the space group to C2. From the electrons and the real vibrations alone, the static permittivity would be 7.67 along b, and from 8.69 to 10.7 in the plane of a and c, with a mean of 9.02. That leaves out a polar vibration that came out imaginary or at zero, so a real crystal's value may be far higher for a field along that vibration's dipole.", "The lowest optical vibration's kinetic energy is 94% Zn, and the highest one's 61% O and 39% S.", "By site, the lowest vibration's kinetic energy is 88% Zn1.", "The structure's symmetry forbids piezoelectricity."]}, "run_times": {"this_property": ["r²SCAN DFPT Γ-point phonons, permittivity and Born charges with their ground state (16 atoms, 48 k-points, further k-points of its own for the field's response): 45 s on 16 vCPUs (Intel Xeon)."]}}